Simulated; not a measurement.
{"formula": "Tl2PaU2Se6", "space_group": "C2/m", "property": "refractive index and optical absorption", "method": {"name": "r²SCAN+rVV10 by independent particles, moved to HSE06's gap, without excitons, local fields, phonons or spin–orbit coupling", "program": "dft", "known_error": "We have no test on magnets, and in our tests on 54 other crystals with direct gaps over 1.2 eV, it missed the refractive index measured below the gap by 3% on average."}, "notes": ["Spin–orbit coupling, which is left out, splits a partly filled f shell, and may change the gap and this spectrum markedly.", "The onsets share the error of HSE06's gap. We have no test on such magnets, and in our tests on four magnetic dioxides of actinides HSE06 missed the measured gap by 0.3 eV on average.", "Coordinates of k are in the reciprocal axes of the conventional cell.", "The remaining notes are on the crystal's structure and ground state.", "Few compounds of Pa have been made, so a missing competing phase is likelier than usual.", "A partly filled 5f shell has several states in r²SCAN, and a calculation can end in one that is up to 0.1 eV per atom above the lowest, with another gap and another ranking of the magnetic orders.", "The ground state's moments on protactinium and uranium are the spins alone, without the orbital moments that spin–orbit coupling brings. The real moments on protactinium and uranium, and their order, may be quite different, or they may vanish.", "r²SCAN puts the filled 5f levels of protactinium and uranium too high and the empty ones too low, so the real gap may be much wider than r²SCAN's.", "The ground state's two gaps alone don't show whether spin–orbit coupling has inverted the bands.", "With spin–orbit coupling a gap in r²SCAN+rVV10 is usually too narrow, unless the bands are inverted, so it needn't be nearer the real one than the gap without.", "r²SCAN+rVV10 can choose the wrong magnetic order, or give one to a crystal that really has none."], "caution": "Some of these results are doubtful; see the notes after them.", "values": {"refractive_index_at_long_wavelengths": 3.08, "electronic_permittivity": 9.46, "refractive_index_at_589_nm": 2.38, "refractive_index_at_589_nm_by_polarisation": {"along a": 2.16, "along b": 2.19, "perpendicular to the ab plane": 2.77}, "birefringence_at_long_wavelengths": 0.729, "birefringence_at_589_nm": 0.607, "abbe_number": null, "onset_of_direct_absorption_at_1_per_μm_eV": 1.16, "onset_above_band_gap_eV": 0.09, "onset_of_direct_absorption_at_10_per_μm_eV": 1.22, "direct_absorption_at_589_nm_per_μm": 8.3, "efficiency_of_an_ideal_solar_cell_0.5_μm_thick_by_direct_absorption_percent": 30.0}, "structure": {"cell": {"a": 7.276, "b": 12.576, "c": 8.1, "beta": 107.57}, "sites": [["Tl", "4g", 0, 0.1684, 0], ["Pa", "2c", 0, 0, 0.5], ["U", "4h", 0, 0.3337, 0.5], ["Se", "4i", 0.2551, 0, 0.289], ["Se", "8j", 0.2338, 0.1638, 0.7093]], "relaxed_in": "r²SCAN+rVV10", "starting_structure": "a calculated one from the Alexandria database"}, "ground_state": {"method": "r²SCAN+rVV10", "program": "dft", "energy_above_hull_meV_per_atom": 45, "magnetic_order": "ferromagnetic", "kind_of_order_is_decided_in_this_method": false}, "notes_on_the_results": {"notes": ["Every transition is moved up by 0.65 eV, which makes the least direct gap 1.16 eV, as in HSE06. The band gap in HSE06 is 1.08 eV, and without phonons nothing is absorbed between the two.", "The transition across r²SCAN+rVV10's least direct gap, at a point near k = (0.11, 1, −0.24), is weak: its Kane energy 2|p|²/m is 0.02 eV, as a mean over polarisations. The first transition at that point whose mean Kane energy is 1 eV or more lies 2.64 eV higher. But absorption is strong just above that gap, so the transition across the least direct gap doesn't describe the edge.", "Some polarisation reaches 1 per μm at 1.16 eV, and at 1.29 eV all of them do, a spread of 0.13 eV. The first polarisation lies along b and the last perpendicular to the ab plane, 90° apart.", "Up to 8 eV, the mean ε₂, smoothed by 0.1 eV, has peaks of 13 at 1.4 eV and 10 at 5.8 eV.", "Light of 589 nm lies above the direct gap, so the index there is the real part of a complex one, which we haven't tested and which can change fast with the wavelength. The mean index rises by 0.7018 from 656 to 486 nm, for an Abbe number of 2.0, which doesn't count, since the crystal absorbs at or near those wavelengths.", "Sunlight (AM1.5G) offers 44.7 mA/cm² above the band gap of 1.08 eV, of which a film 500 nm thick on a mirror, with no reflection at its front, absorbs 41.6 by direct transitions. With only the radiative loss of a perfect absorber with that gap, a film's efficiency would be 30.0%. That is as uncertain as the absorption near the edge.", "The shift exceeds the gap that it corrects, so the strength of the absorption near the edge is uncertain. Where that absorption is strong, the index is uncertain too, even at long wavelengths. In a magnet one shift for all transitions is crude, and those within an ion's own shell, which colour many such crystals, are missing. With Tl, Pa and uranium, spin–orbit coupling could lower the edge by anything from almost nothing to about 1.2 eV, and no value from this spectrum is corrected for that. If p, d or f levels of Tl, Pa and uranium form a band edge, spin–orbit coupling mixes them, which can brighten a weak or forbidden transition, though not one that parity forbids, and can shrink the spread between polarisations. r²SCAN+rVV10 misplaces the f levels of Pa and uranium, so the transitions from or to them are unreliable.", "The remaining notes are on the crystal's structure and ground state.", "The magnetic order is undecided, since the states that were compared may fill their orbitals differently."]}, "run_times": {"this_property": ["HSE06 single point with band energies, 2 runs (11 atoms, 3×3×3 k-mesh, bands at 9 k-points, spin-polarised): 15 min each on 16 vCPUs (Intel Xeon).", "PBEsol+U single point, 2 runs (11 atoms, 8 k-points, spin-polarised): 30 s to 2.7 min each on 4 vCPUs (Intel Xeon).", "PBEsol+U search for the lowest filling of the orbitals (11 atoms, 8 k-points, spin-polarised, light settings): 5.5 min on 4 vCPUs (Intel Xeon).", "r²SCAN+rVV10 single point with independent-particle optics, 2 runs (11 atoms, 5×5×5 k-mesh, spin-polarised): 3.2 min (1 k-point for the optics, 55 empty bands) and 13 min (98 empty bands, k·p interpolation between the k-points) on 16 vCPUs (Intel Xeon).", "Together these used 13 vCPU-hours."]}}